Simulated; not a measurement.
{"material": "amorphous Hf₂Si₂O₅N₂", "defect": "interstitial F", "method": "These results are calculated by density functional theory, in the hybrid HSE06 unless a key names another functional. The film is modelled by 6 periodic cells, with no surface, which were chosen from 12 for a low energy, a wide gap and few dangling bonds. First the learned potential PET-MAD-S 1.6 quenched them from the melt at about 70 K/ps, with springs to keep hot anions from pairing. r²SCAN then aged each by keeping whichever of over 100 local disturbances lowered it, and r²SCAN+rVV10 relaxed it to zero stress. Plain r²SCAN then relaxed its atoms once more. Each site is a random hollow of a cell. The film only relaxes about the defect, and isn't melted or annealed with it, so an impurity that was there during growth may be bonded otherwise. The search can move the defect by a bond or more, and to another place at each charge. Our plane-wave PAW DFT code relaxed each charge at fixed volume and spin, first in r²SCAN (500 eV) from distorted starts and from the neighbouring charges' structures, and then in HSE06 (450 eV) from the best of those, at Γ. Spin–orbit coupling and zero-point motion are left out. Charged cells have Kumagai and Oba's correction, and vertical levels that of Gake et al., both in our own code, with the film's dielectric constants from perturbation theory in r²SCAN, at Γ in one to three of its cells.", "known_error": "In our tests, mostly on vacancies, H and main-group guests in oxides and nitrides, a site's thermodynamic level in HSE06 moved by 0.05 eV in VASP at the same structures (root mean square), by 0.2 in a cell four times as large, and by 0.2 with 60% more starts, which moved a mean of six sites by 0.1. Most hardly moved, and a few by 1 eV or more. Those starts moved HSE06's vertical levels by 0.4 eV, and formation energies in both HSE06 and r²SCAN by 0.2, apart from two sites in Si₃N₄. Where we compared them, HSE06's gaps of such cells lay from about 1.5 eV under measured ones (SiO₂ and AlN) to about 1 over (Nb₂O₅), so whether a level near an edge is in a real film's gap isn't settled.", "check_against_measurements": "We found no measured level of an identified defect in an amorphous nitride. In HSE06, eleven vertical levels in amorphous oxides were 0.9 eV from measured absorption, photoemission and detrapping energies (root mean square), which misses our bar of 0.6, though an absorption also has the attraction that these leave out. The error in a change was 1.2 eV, against 2.1 for predicting none. HSE06's thermodynamic levels in two silicate glasses failed against redox potentials in melts: under 80% of pairs were in order, and changes were worse than predicting none. A melt compensates each charge and these cells don't, and the errors follow the defect's charge, by about 1 eV for each unit.", "definitions": "A level is the Fermi level at which two relaxed charges are equal in energy, whatever barrier lies between them. A vertical level keeps the atoms of its first charge, and has no attraction between electron and hole. Each method's edges are its own highest filled and lowest empty levels of the same cell with nothing added. They can be tail states, and they and the film's own traps can lie on the miscoordinated atoms that a fast quench leaves. U is the level at which a charge gains an electron less that at which it loses one. It is given only at sites where every carrier is on or beside the defect, so its mean needn't be the difference of the mean levels. A carrier counts as spread if under about half of it lies in a sphere of 15 atoms' volume. So small a cell can't hold a shallow, hydrogen-like state. A state with no unpaired electron is spin-restricted. Each method has its own state of each charge, which is the lowest that it found, except that one with a spread carrier has to be 0.7 eV lower to count, and one with a carrier trapped elsewhere 0.5 eV. Charges that weren't tried can be lower, as the film itself can trap further carriers. A bond is any contact within 0.45 Å of the covalent radii's sum that no third atom bridges at over 80°. Formation energies have the Fermi level at the method's own valence edge, and exchange atoms with F₂ molecules. They leave out what the glass itself gained, where undoing the defect shows a gain. An atom's spin or share is that in its Voronoi cell.", "charges_tried": ["0", "−1"], "site": "4 of 6", "place_angstrom": [2.3, -0.06, 4.01], "the_host_cells_atoms_by_number_of_bonds_in_r2scan": {"Hf": {"5": 7, "6": 10, "7": 2, "9": 1}, "N": {"3": 12, "4": 8}, "O": {"2": 21, "3": 29}, "Si": {"4": 19, "5": 1}}, "structure_before_relaxing_made_from_the_r2scan_host": {"lattice_angstrom": [[10.876, -0.064, -0.208], [-0.064, 11.077, -0.252], [-0.207, -0.256, 11.695]], "positions_angstrom": {"Hf1": [4.78, 10.76, 4.33], "Hf2": [4.6, 4.97, 7.13], "Hf3": [8.33, 6.34, 6.22], "Hf4": [5.16, 3.08, 9.85], "Hf5": [0.09, 10.51, 6.63], "Hf6": [8.18, 7.62, 2.85], "Hf7": [7.34, 10.61, 2.22], "Hf8": [6.65, -0.38, 10.93], "Hf9": [1.3, 1.28, 0.93], "Hf10": [2.22, 3.99, 10.44], "Hf11": [4.92, 8.63, 1.07], "Hf12": [3.78, 6.69, 9.64], "Hf13": [10.32, 2.46, 8.62], "Hf14": [0.69, 7.73, 10.58], "Hf15": [10.52, 0.1, 3.29], "Hf16": [7.01, 2.77, 0.82], "Hf17": [1.5, 6.82, 6.31], "Hf18": [8.03, 11.08, 7.68], "Hf19": [4.77, 5.28, 1.6], "Hf20": [4.99, 7.99, 6.64], "N21": [1.23, 8.74, 6.93], "N22": [5.94, 4.15, 11.49], "N23": [5.22, 6.91, -0.14], "N24": [10.38, 5.94, 6.03], "N25": [1.42, 2.44, 9.31], "N26": [2.34, 0.2, 10.92], "N27": [2.92, 3.88, 3.04], "N28": [2.6, 6.42, 4.58], "N29": [2.5, 8.68, 9.62], "N30": [9.64, 3.83, 10.02], "N31": [3.97, 4.68, 9.17], "N32": [8.99, 10.16, 6.06], "N33": [3.35, 6.75, 7.4], "N34": [7.63, 6.15, 10.36], "N35": [4.21, 8.77, 4.86], "N36": [0.73, 7.76, 0.91], "N37": [2.93, 9.2, 0.6], "N38": [7.1, 5.98, 1.68], "N39": [9.95, 5.52, 0.33], "N40": [0.99, 3.45, 0.55], "O41": [4.41, 1.54, 3.95], "O42": [8.0, 5.79, 4.16], "O43": [3.06, 1.56, 1.74], "O44": [8.05, 7.36, 7.91], "O45": [10.43, 0.84, 11.08], "O46": [8.97, 2.98, 0.71], "O47": [1.92, 6.05, 10.22], "O48": [5.91, 6.26, 6.28], "O49": [10.16, 6.56, 9.58], "O50": [6.83, 10.48, 4.31], "O51": [2.95, 5.06, 0.72], "O52": [0.26, 1.72, 2.59], "O53": [1.83, -0.13, 8.32], "O54": [3.73, 4.13, 5.65], "O55": [3.91, 1.2, 8.81], "O56": [4.19, 7.27, 2.45], "O57": [6.6, 0.81, 1.16], "O58": [8.64, 1.17, 3.49], "O59": [5.48, 5.11, 3.51], "O60": [5.2, 10.19, 2.43], "O61": [0.64, 0.15, 5.17], "O62": [4.99, 0.52, 6.43], "O63": [2.11, 8.69, 3.16], "O64": [3.95, 9.69, 7.68], "O65": [9.67, 3.47, 4.57], "O66": [7.55, 3.47, 2.97], "O67": [4.72, 9.78, 11.01], "O68": [9.97, 7.06, 2.67], "O69": [0.77, 10.41, 1.72], "O70": [10.16, 0.51, 8.09], "O71": [6.14, -0.03, 8.81], "O72": [5.58, 7.3, 8.75], "O73": [7.81, 8.03, 4.84], "O74": [7.32, 2.53, 5.41], "O75": [7.0, 8.71, 1.55], "O76": [5.14, 3.16, 1.84], "O77": [10.6, 3.35, 6.96], "O78": [6.58, 9.43, 6.66], "O79": [10.43, 9.32, 10.37], "O80": [1.26, 4.31, 5.27], "O81": [3.6, 2.69, 10.92], "O82": [8.03, 4.54, 6.93], "O83": [9.02, 9.62, 2.91], "O84": [6.49, 1.7, 10.66], "O85": [7.12, 8.82, 10.09], "O86": [5.87, 3.34, 7.69], "O87": [8.47, -0.17, 9.84], "O88": [0.91, 5.44, 2.44], "O89": [8.6, 10.68, 0.28], "O90": [8.11, 2.01, 7.83], "Si91": [10.18, 3.81, 0.02], "Si92": [-0.07, 6.49, 1.67], "Si93": [9.51, 10.56, 10.77], "Si94": [2.67, 4.69, 4.55], "Si95": [1.86, 4.35, 1.74], "Si96": [8.36, 2.63, 4.15], "Si97": [4.78, 0.11, 7.95], "Si98": [7.03, 5.05, 3.13], "Si99": [7.62, 9.53, 5.4], "Si100": [3.04, 9.82, 10.88], "Si101": [2.33, 9.36, 8.07], "Si102": [9.25, 5.5, 10.38], "Si103": [1.62, 9.0, 1.64], "Si104": [3.32, 7.76, 3.81], "Si105": [7.16, 7.45, 9.27], "Si106": [10.62, 4.28, 5.64], "Si107": [7.31, 3.11, 6.94], "Si108": [6.72, 6.01, -0.08], "Si109": [2.34, 1.04, 9.47], "Si110": [3.94, 2.45, 2.72], "F111": [2.3, -0.06, 4.01]}}, "gap_in_hse06_ev": 4.31, "gap_in_r2scan_ev": 3.32, "levels": [{"charges": "0/−1", "above_valence_edge_in_hse06_ev": 0.81, "below_conduction_edge_in_hse06_ev": 3.5, "above_valence_edge_in_r2scan_ev": 0.18, "notes_on_hse06": ["Here the spin changes on the atoms beside the F, and hardly on the F itself."]}], "vertical_levels": [{"from_charge": "0", "to_charge": "−1", "above_valence_edge_in_hse06_ev": 2.14, "below_conduction_edge_in_hse06_ev": 2.17}], "states_in_hse06": [{"charge": "0", "unpaired_electrons": 1, "carriers": "on or beside the defect", "lowest_of_the_charges_tried_at_fermi_levels": "below 0.81 eV", "formation_energy_in_hse06_ev": -2.28, "formation_energy_in_r2scan_ev": -2.58, "bonds_of_the_added_F": "Hf at 1.93 Å", "atoms_with_most_spin": [{"atom": "N35", "spin": 0.87, "from_the_added_atom_angstrom": 2.7, "bonds": "Si at 1.76, Hf at 2.21, Hf at 2.39 Å"}], "other_minima": [{"uncorrected_energy_over_this_in_hse06_ev": -0.24, "unpaired_electrons": 1, "carriers": "some trapped elsewhere in the film"}], "unpaired_electrons_tried_in_either_method": [1], "starts": {"HSE06": 2, "r²SCAN": 22}, "largest_force_ev_per_angstrom": 0.046, "relaxed_positions_of_atoms_that_moved_over_0.15_angstrom": {"Hf1": [4.6, 10.94, 4.42], "Hf7": [7.18, 10.62, 2.36], "Hf15": [10.4, 0.12, 3.18], "Hf20": [5.07, 7.91, 6.79], "N35": [4.3, 8.61, 4.84], "O41": [4.6, 1.7, 3.94], "O60": [5.09, 10.18, 2.53], "O61": [0.3, 0.29, 5.14], "O62": [5.23, 0.58, 6.5], "O80": [1.19, 4.2, 5.15], "F111": [2.85, -0.27, 5.29]}}, {"charge": "−1", "unpaired_electrons": 0, "lowest_of_the_charges_tried_at_fermi_levels": "above 0.81 eV", "formation_energy_in_hse06_ev": -1.47, "formation_energy_in_r2scan_ev": -2.4, "correction_included_in_hse06_ev": 0.1, "bonds_of_the_added_F": "Hf at 1.94 Å", "unpaired_electrons_tried_in_either_method": [0], "starts": {"HSE06": 1, "r²SCAN": 14}, "largest_force_ev_per_angstrom": 0.024, "relaxed_positions_of_atoms_that_moved_over_0.15_angstrom": {"Hf1": [4.54, 10.82, 4.45], "Hf7": [7.13, 10.62, 2.38], "Hf15": [10.37, 0.11, 3.14], "N35": [4.31, 8.62, 4.86], "O41": [4.59, 1.61, 3.91], "O52": [0.14, 1.72, 2.44], "O60": [5.06, 10.16, 2.52], "O61": [0.26, 0.29, 5.1], "O62": [5.23, 0.55, 6.5], "F111": [2.79, -0.13, 5.36]}}]}